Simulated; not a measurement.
{"material": "amorphous SiO₂/largely crystalline HfO₂ with an oxide layer of 50% Al and 50% P", "family": "dipole layers between amorphous silica and largely crystalline hafnia", "design": {"dopant": "P", "codopant": "Al", "share": 50}, "added_cations_1e14_per_cm2": {"Al": 3.63, "P": 3.63}, "method": "Learned potentials made this structure. NEP89 quenched the two films, and PET-MAD relaxed them, and then, with every mass set to 25 u, melted the middle of the stack at 5000 K, held it at 3200 K for 4.5 ps, cooled it to 1400 K in 9 ps and then to 100 K, and relaxed it. r²SCAN at 500 eV (PAW, Γ point, dipole correction) then relaxed it for up to 12 steps, towards 0.12 eV/Å. Atoms tagged 0 stayed where the potentials put them, and those tagged 2 moved as one body. The undoped stacks' and crystalline oxides' values were calculated beforehand in the DFT code, with the same PAW files. A threshold shift is the vacuum step of a blank, which is the same stack with a layer of HfO₂, less this stack's. In trials with P alone, no chain of bonds joined the silica to the hafnia in 3 of 16 cells. The shift of such a cell is that of two separate faces with the oxide between them, and not of a bonded gate stack.", "check_against_measurements": "This method missed its check: for six elements, differences between mean shifts were 0.32 V off, where 0.25 was allowed and predicting no change gives 0.44. That supports a large change's direction, and not its size. The other quantities are unchecked. Measured with Al alone, in other stacks: +40 mV for each 10¹⁴/cm² (Suarez-Segovia et al., IEEE Electron Device Letters), and +0.12 V for 0.56 nm of its oxide (Zheng et al., IEEE Transactions on Electron Devices, 2022). No measured shift was compared for P.", "limits": "There is no silicon channel, gate metal or fixed charge, and the layer was put at the interface by hand. The potentials have no explicit long-range electrostatics. PET-MAD's energies favour large dipoles more than r²SCAN's do, so it probably exaggerates differences between layers. The slab's free faces can set its gap. The melt's height is fixed by an assumed volume for each oxide, which the added thickness mostly repeats.", "note": "This is one small glass. Its step scatters from glass to glass by 0.6 to 1.2 V, depending on the layer, so only the mean of many is a prediction. A state's shares are as the DFT code divides it among the atoms, and another division would give other shares.", "zero_of_the_shifts": "The blank only adds HfO₂ to HfO₂, which should shift nothing, yet its vacuum step lies 0.26 ± 0.05 V from that of the stack with no layer, for an unknown cause. So the zero of these shifts is unsure by about that much, and those from the blank were mostly more negative than the measured ones. This layer's mean shift is negative from the blank and positive from the stack with no layer, so the calculation doesn't show which way it moves a threshold.", "threshold_shift_of_all_cells_V": {"mean": -0.025, "standard_error": 0.11, "cells": 124, "mean_from_the_stack_with_no_layer": 0.246}, "r2SCAN": {"vacuum_step_hafnia_less_silica_eV": -0.322, "slab_gap_eV": 3.875, "highest_filled_state_shares": {"O": 0.96, "Si": 0.0, "Hf": 0.04, "P": 0.0, "Al": 0.0}, "lowest_empty_state_shares": {"O": 0.36, "Si": 0.0, "Hf": 0.63, "P": 0.0, "Al": 0.0}, "threshold_shift_V": -0.475, "largest_force_left_eV_per_angstrom": 0.103, "dopants": {"Al": {"effective_coordination_number": 3.82, "oxygen_bond_angstrom": 1.775, "share_of_its_oxygens_on_Si": 0.2, "share_of_its_oxygens_on_Hf": 0.4}, "P": {"effective_coordination_number": 3.97, "oxygen_bond_angstrom": 1.542, "share_of_its_oxygens_on_Si": 0.0, "share_of_its_oxygens_on_Hf": 0.62}}, "Si_O_Si_bridges": 46, "oxygens_on_one_Si": 4, "O_O_bonds": 0}, "structure_from_the_learned_potentials": {"cell_angstrom": [10.5, 10.5, 29.0], "elements": "O Si O O Si O O O Si O O O Si Si O O Si O O Si Si Si O O O O O O O Si Si O O Si O Si Si O Si O O O O O O O Si O O Si O Si O Si O Si O O O Si O O O Si O O Si Si O O O O O O Hf O O Hf O Hf O Hf O O Hf O O O O O O Hf O O Hf Hf O O Hf O Hf O O O O O O Hf Hf Hf O Hf O Hf Hf O Hf O O O O Hf O O O Hf Hf O O Hf O O O Hf O O Hf O O O Hf O O O O P O O O P O O Al O Al O P P O Al O O O O O O Al O", "tags": "111010011110011110000000011011011100110100001000111110100110100100001011222122221211212122112121111122112111112221121122112212211222121112221221111111111111111111111111", "positions_angstrom": [[0.426, 8.047, 12.255], [9.58, 8.918, 11.946], [5.932, 6.135, 8.92], [5.727, 4.44, 7.119], [4.269, 7.796, 11.571], [9.86, 3.636, 5.719], [4.069, 10.345, 7.458], [7.621, 7.452, 10.094], [1.979, 1.575, 10.793], [5.614, 1.262, 9.255], [6.805, 4.68, 16.358], [3.89, 1.062, 5.116], [5.192, 7.603, 5.903], [6.264, 1.032, 10.74], [0.894, 4.643, 9.457], [3.274, 5.685, 8.853], [1.68, 5.951, 8.963], [2.062, 2.992, 5.468], [9.553, 6.292, 5.877], [6.739, 4.906, 8.277], [4.602, 10.347, 5.913], [10.162, 10.208, 6.345], [0.714, 2.523, 7.656], [4.682, 3.587, 5.031], [3.867, 2.398, 7.374], [8.29, 7.958, 12.533], [2.116, 0.837, 12.217], [0.279, 1.008, 5.548], [8.915, 2.3, 8.836], [8.434, 8.552, 9.206], [3.622, 2.554, 5.754], [1.41, 7.13, 10.045], [5.355, 1.13, 12.134], [7.279, 6.953, 11.585], [6.201, 0.14, 6.08], [4.479, 6.776, 8.747], [1.401, 6.92, 11.653], [0.558, 1.279, 10.061], [4.22, 1.172, 8.4], [3.114, 1.271, 9.649], [7.399, 4.626, 5.143], [4.439, 8.884, 5.206], [8.222, 4.952, 7.59], [5.248, 6.187, 5.109], [6.582, 9.938, 11.059], [1.017, 6.368, 7.585], [5.783, 4.693, 5.527], [9.318, 7.638, 8.213], [0.779, 5.45, 11.986], [0.576, 4.19, 10.975], [4.252, 9.253, 12.263], [5.664, 10.03, 12.468], [9.751, 10.247, 12.814], [8.778, 4.847, 6.044], [5.716, 7.184, 12.019], [7.301, 9.563, 6.583], [8.658, 9.953, 5.804], [1.762, 3.13, 11.326], [2.959, 7.01, 12.132], [10.303, 7.266, 6.969], [7.543, 1.963, 11.017], [10.142, 0.188, 7.899], [4.367, 7.405, 7.274], [8.288, 3.069, 10.109], [7.586, 9.566, 8.185], [0.325, 8.695, 6.315], [10.347, 1.604, 8.667], [0.586, 2.57, 6.04], [9.531, 3.689, 10.962], [6.732, 8.081, 6.18], [9.346, 9.258, 10.37], [4.265, 7.851, 9.944], [8.758, 9.478, 21.954], [5.258, 6.755, 22.154], [1.759, 8.229, 23.539], [0.296, 5.643, 15.745], [3.5, 1.833, 23.963], [0.005, 0.393, 22.433], [5.251, 4.226, 21.957], [0.005, 5.642, 22.44], [3.337, 5.692, 20.285], [5.26, 8.228, 23.544], [4.265, 7.053, 17.848], [0.924, 9.978, 17.383], [7.006, 0.391, 22.44], [3.445, 0.297, 20.196], [7.004, 1.831, 23.968], [7.15, 0.626, 20.303], [0.008, 9.524, 23.906], [1.756, 6.754, 22.151], [9.378, 9.118, 15.295], [8.828, 6.375, 19.812], [1.755, 1.505, 22.147], [1.438, 0.32, 15.071], [8.752, 2.978, 23.544], [1.773, 1.297, 19.377], [7.828, 6.038, 14.452], [5.442, 4.908, 18.425], [7.095, 0.945, 16.822], [9.151, 8.118, 19.123], [1.753, 2.977, 23.541], [7.011, 9.524, 23.917], [1.598, 5.131, 17.87], [6.865, 9.472, 16.355], [3.508, 7.085, 23.963], [9.496, 3.424, 16.011], [5.475, 0.316, 17.912], [5.36, 10.361, 19.884], [8.995, 1.408, 19.54], [4.813, 5.634, 16.499], [0.005, 1.83, 23.964], [3.506, 5.642, 22.438], [8.757, 6.755, 22.152], [7.502, 8.124, 14.834], [1.674, 4.444, 19.761], [8.755, 1.508, 22.151], [8.768, 5.413, 16.163], [0.05, 0.379, 20.221], [3.51, 9.527, 23.915], [0.009, 7.082, 23.968], [7.455, 2.456, 18.224], [9.747, 8.741, 17.37], [5.263, 9.475, 21.958], [5.256, 1.504, 22.154], [6.923, 6.045, 20.33], [8.759, 8.228, 23.541], [7.005, 5.64, 22.442], [0.173, 2.722, 19.33], [0.058, 5.604, 20.336], [3.505, 0.391, 22.437], [6.996, 4.273, 23.918], [1.762, 9.476, 21.954], [8.92, 1.25, 15.081], [5.252, 2.979, 23.543], [5.55, 8.521, 19.188], [8.807, 0.238, 17.888], [5.058, 8.808, 17.096], [8.747, 4.227, 21.96], [7.01, 7.081, 23.969], [1.753, 4.226, 21.958], [5.042, 6.467, 19.668], [10.498, 4.273, 23.914], [3.501, 4.276, 23.915], [5.863, 1.87, 15.442], [2.806, 2.872, 19.667], [1.428, 6.109, 16.674], [4.281, 3.78, 15.908], [6.445, 9.524, 13.767], [2.776, 6.151, 15.944], [4.886, 2.901, 14.81], [3.285, 9.63, 16.391], [8.54, 3.388, 13.723], [10.049, 10.48, 14.475], [7.062, 3.967, 9.552], [7.272, 4.62, 13.45], [5.657, 7.345, 15.7], [9.476, 2.68, 14.697], [2.066, 0.049, 16.551], [2.416, 1.32, 17.318], [2.036, 1.623, 13.752], [5.687, 3.808, 13.827], [0.901, 7.45, 17.246], [8.5, 5.092, 18.275], [8.449, 7.32, 16.628], [7.496, 5.404, 11.919], [3.654, 2.191, 14.187], [6.997, 4.138, 18.036], [0.358, 2.378, 14.046]]}, "structure_after_r2SCAN": {"cell_angstrom": [10.5, 10.5, 29.0], "elements": "O Si O O Si O O O Si O O O Si Si O O Si O O Si Si Si O O O O O O O Si Si O O Si O Si Si O Si O O O O O O O Si O O Si O Si O Si O Si O O O Si O O O Si O O Si Si O O O O O O Hf O O Hf O Hf O Hf O O Hf O O O O O O Hf O O Hf Hf O O Hf O Hf O O O O O O Hf Hf Hf O Hf O Hf Hf O Hf O O O O Hf O O O Hf Hf O O Hf O O O Hf O O Hf O O O Hf O O O O P O O O P O O Al O Al O P P O Al O O O O O O Al O", "tags": "111010011110011110000000011011011100110100001000111110100110100100001011222122221211212122112121111122112111112221121122112212211222121112221221111111111111111111111111", "positions_angstrom": [[0.36, 8.108, 12.222], [9.552, 9.033, 11.907], [5.929, 6.13, 8.921], [5.727, 4.44, 7.119], [4.213, 7.889, 11.546], [9.86, 3.636, 5.719], [4.069, 10.345, 7.458], [7.538, 7.575, 10.059], [1.985, 1.584, 10.787], [5.645, 1.35, 9.164], [6.577, 4.931, 16.101], [3.89, 1.062, 5.116], [5.192, 7.603, 5.903], [6.237, 1.134, 10.666], [0.924, 4.642, 9.48], [3.267, 5.699, 8.865], [1.674, 5.967, 8.972], [2.062, 2.992, 5.468], [9.553, 6.292, 5.877], [6.739, 4.906, 8.277], [4.602, 10.347, 5.913], [10.162, 10.208, 6.345], [0.714, 2.523, 7.656], [4.682, 3.587, 5.031], [3.867, 2.398, 7.374], [8.21, 8.163, 12.483], [2.052, 0.851, 12.21], [0.279, 1.008, 5.548], [8.924, 2.313, 8.844], [8.443, 8.583, 9.183], [3.622, 2.554, 5.754], [1.375, 7.155, 10.033], [5.222, 1.295, 11.965], [7.221, 7.123, 11.562], [6.201, 0.14, 6.08], [4.479, 6.776, 8.747], [1.356, 6.984, 11.648], [0.572, 1.302, 10.048], [4.22, 1.172, 8.4], [3.132, 1.276, 9.656], [7.399, 4.626, 5.143], [4.439, 8.884, 5.206], [8.222, 4.952, 7.59], [5.248, 6.187, 5.109], [6.478, 10.042, 11.004], [1.017, 6.368, 7.585], [5.783, 4.693, 5.527], [9.318, 7.638, 8.213], [0.773, 5.5, 11.986], [0.577, 4.224, 11.0], [4.124, 9.382, 12.136], [5.499, 10.209, 12.359], [9.724, 10.407, 12.69], [8.778, 4.847, 6.044], [5.67, 7.349, 12.059], [7.301, 9.563, 6.583], [8.658, 9.953, 5.804], [1.74, 3.138, 11.38], [2.916, 7.093, 12.121], [10.303, 7.266, 6.969], [7.55, 1.992, 11.015], [10.142, 0.188, 7.899], [4.367, 7.405, 7.274], [8.302, 3.094, 10.113], [7.586, 9.566, 8.185], [0.325, 8.695, 6.315], [10.347, 1.604, 8.667], [0.586, 2.57, 6.04], [9.533, 3.723, 10.971], [6.732, 8.081, 6.18], [9.357, 9.308, 10.317], [4.26, 7.869, 9.923], [8.417, 9.869, 21.701], [4.918, 7.146, 21.901], [1.418, 8.621, 23.286], [0.044, 6.024, 15.459], [3.16, 2.225, 23.71], [-0.336, 0.784, 22.18], [4.911, 4.617, 21.704], [-0.336, 6.033, 22.187], [2.996, 6.061, 20.032], [4.92, 8.62, 23.291], [3.964, 7.369, 17.605], [0.701, 10.381, 17.302], [6.666, 0.782, 22.188], [3.114, 0.685, 19.956], [6.663, 2.222, 23.715], [6.806, 0.998, 20.055], [-0.332, 9.916, 23.654], [1.416, 7.146, 21.898], [9.146, 9.449, 15.172], [8.491, 6.711, 19.586], [1.414, 1.897, 21.894], [1.203, 0.63, 14.941], [8.412, 3.369, 23.291], [1.452, 1.672, 19.156], [7.587, 6.346, 14.303], [5.154, 5.245, 18.154], [6.838, 1.23, 16.65], [8.852, 8.453, 18.923], [1.412, 3.368, 23.288], [6.671, 9.916, 23.664], [1.28, 5.514, 17.617], [6.655, 9.735, 16.252], [3.167, 7.476, 23.71], [9.461, 3.701, 15.958], [5.189, 0.629, 17.68], [5.021, 10.725, 19.662], [8.675, 1.785, 19.344], [4.54, 5.963, 16.254], [-0.336, 2.222, 23.711], [3.165, 6.033, 22.185], [8.416, 7.147, 21.9], [7.304, 8.392, 14.725], [1.335, 4.813, 19.511], [8.414, 1.899, 21.898], [8.558, 5.684, 15.986], [-0.279, 0.751, 19.993], [3.17, 9.919, 23.662], [-0.331, 7.474, 23.715], [7.159, 2.776, 17.998], [9.516, 9.1, 17.218], [4.923, 9.867, 21.705], [4.916, 1.895, 21.901], [6.584, 6.39, 20.082], [8.418, 8.62, 23.288], [6.665, 6.032, 22.189], [-0.144, 3.1, 19.125], [-0.273, 5.977, 20.09], [3.165, 0.783, 22.184], [6.655, 4.665, 23.665], [1.422, 9.868, 21.701], [8.81, 1.576, 14.894], [4.912, 3.37, 23.29], [5.184, 8.861, 18.995], [8.554, 0.584, 17.694], [4.803, 9.121, 16.92], [8.406, 4.619, 21.707], [6.669, 7.472, 23.716], [1.412, 4.617, 21.704], [4.707, 6.792, 19.422], [10.157, 4.664, 23.661], [3.16, 4.668, 23.662], [5.661, 2.172, 15.244], [2.484, 3.257, 19.416], [1.163, 6.48, 16.41], [4.052, 4.108, 15.613], [6.262, 9.805, 13.691], [2.519, 6.472, 15.692], [4.696, 3.185, 14.582], [3.022, 9.943, 16.24], [8.44, 3.775, 13.718], [9.888, 10.758, 14.345], [7.069, 3.979, 9.555], [7.094, 4.875, 13.363], [5.434, 7.651, 15.523], [9.404, 3.006, 14.62], [1.837, 0.396, 16.413], [2.214, 1.69, 17.111], [1.867, 1.891, 13.59], [5.515, 4.038, 13.571], [0.68, 7.848, 16.958], [8.189, 5.404, 18.06], [8.282, 7.587, 16.462], [7.447, 5.568, 11.814], [3.489, 2.447, 13.962], [6.694, 4.449, 17.79], [0.259, 2.745, 13.894]]}, "run_times": ["melt and quench of 2 cells with the learned potential PET-MAD, 64 runs (168 atoms): 2,604 to 7,128 s each on 4 vCPUs (AMD EPYC, Intel Xeon).", "r²SCAN relaxation, 127 runs (168 atoms): 114 to 1,436 s each on 16 vCPUs (AMD EPYC, Intel Xeon).", "HSE06 single point, 4 runs (168 atoms): 409 to 771 s each on 16 vCPUs (AMD EPYC, Intel Xeon)."]}